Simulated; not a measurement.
{"material": "β-Al₀.₇₅Ga₁.₂₅O₃/β-Al₀.₂₅In₀.₂₅Ga₁.₅O₃ on β-Al₀.₅Ga₁.₅O₃(001)", "family": "junctions of β-Ga₂O₃'s alloys", "design": {"substrate": "beta-Al0.5Ga1.5O3", "face": "001", "first": "beta-Al0.75Ga1.25O3", "second": "beta-Al0.25In0.25Ga1.5O3"}, "junction": "β-Al₀.₇₅Ga₁.₂₅O₃/β-Al₀.₂₅In₀.₂₅Ga₁.₅O₃ on β-Al₀.₅Ga₁.₅O₃(001)", "structure": "β-gallia", "substrate": "β-Al₀.₅Ga₁.₅O₃", "face": "(001)", "method": {"program": "dft", "version": "0.2.0 for most permittivities and relaxations of superlattices", "settings": "PAW at 520 eV. Each layer is relaxed in r²SCAN as a strained bulk crystal. Its band edges are those of a dielectric-dependent hybrid, which is PBE0 with its share of exact exchange set once to the inverse of the layer's electronic permittivity in r²SCAN. r²SCAN adds the shifts from a finer k-mesh and from spin–orbit coupling. The potentials at the atoms of an r²SCAN superlattice line up the two layers, whose middles are held while the interfaces relax, and the barriers are the mean of its two interfaces'."}, "check_against_measurements": {"summary": "The barrier for electrons was compared with 10 measured junctions of β-(Al,Ga)₂O₃ on β-Ga₂O₃ (Bhuiyan et al., 2020, 2021 and 2023; Wakabayashi et al., 2018), each a valence offset from photoemission plus measured gaps, with up to 52% Al, which was rounded to eighths. Its mean error was 0.07 eV in a value and 0.12 eV in a change between two junctions, but nine of the ten come from one laboratory and are uncertain by 0.15 to 0.2 eV, and four are on (100), which isn't offered here since its calculated value depends by up to 0.2 eV on where the alloy's cell is cut. The barrier for holes, on which the type of alignment rests, failed its check, and the face's effect, alloys with In or more Al, other substrates and the gaps are unchecked.", "properties": {"barrier for electrons": {"bar": "met", "least_change_taken_as_resolved": "0.2 eV"}}, "failed": {"barrier for holes": "an error in a change of 0.133 eV, against a bar of 0.06 and 0.125 for predicting no change"}}, "warnings": "An alloy is one small ordered cell, the interfaces are undoped, and the atoms don't vibrate. Whether a layer could be grown, or would relax its strain, separate or take another structure, is untested.", "definitions": "The barrier for electrons is the second layer's conduction edge less the first's, and that for holes is the first's valence edge less the second's. Of the four methods, the last is the result, and the only one that the check against measurements speaks of. The substrate only sets the lattice in the plane. Strain is positive under tension, against a lattice that in an alloy is interpolated linearly between calculated ones.", "barriers_from_the_first_layer_into_the_second_eV": {"r²SCAN": {"electrons": -0.587, "holes": 0.045}, "HSE06": {"electrons": -0.584, "holes": 0.028}, "dielectric-dependent hybrid": {"electrons": -0.658, "holes": -0.098}, "that hybrid with spin–orbit coupling": {"electrons": -0.658, "holes": -0.098}}, "calculated_alignment": "between straddling and staggered, as one barrier is under 0.1 eV", "layers": [{"material": "β-Al₀.₇₅Ga₁.₂₅O₃", "is_an_ordered_model_of_an_alloy": true, "strains_along_the_cell_vectors_in_the_plane_percent": [0.46, 0.53], "principal_strains_in_the_plane_percent": [0.46, 0.53], "strain_along_the_growth_percent": -0.39, "mean_bonds_A": {"Al–O": 1.941, "Ga–O": 1.992, "Ga–O in tetrahedra": 1.846}, "electronic_permittivity_r2scan": 3.45, "share_of_exact_exchange": 0.289, "orbitals_of_the_edges_r2scan": {"valence": {"O 2p": 0.98, "Ga 4p": 0.008}, "conduction": {"O 2s": 0.308, "O 2p": 0.051, "Al 3s": 0.133, "Ga 4s": 0.497, "Ga 4p": 0.009}}, "gap_eV": {"r²SCAN": 3.602, "HSE06": 4.733, "dielectric-dependent hybrid": 5.868, "that hybrid with spin–orbit coupling": 5.868}, "structure_before_relaxing_A": {"symbols": ["O", "O", "O", "O", "O", "O", "O", "O", "O", "O", "O", "O", "Al", "Al", "Al", "Ga", "Ga", "Ga", "Ga", "Ga"], "cell": [[12.142, 0.0, 0.0], [0.0, 3.007, 0.0], [-1.374317, 0.0, 5.553356]], "positions": [[1.852255, 0.0, 0.610869], [7.923255, 1.5035, 0.610869], [5.669233, 0.0, 1.427213], [11.740233, 1.5035, 1.427213], [9.440858, 0.0, 2.426817], [3.369858, 1.5035, 2.426817], [1.326826, 0.0, 3.12654], [7.397826, 1.5035, 3.12654], [5.098451, 0.0, 4.126144], [-0.972549, 1.5035, 4.126144], [8.915428, 0.0, 4.942487], [2.844428, 1.5035, 4.942487], [7.582185, 0.0, 1.743754], [1.511185, 1.5035, 1.743754], [3.185499, 0.0, 3.809603], [9.256499, 1.5035, 3.809603], [10.767485, 0.0, 1.138438], [4.696485, 1.5035, 1.138438], [0.000198, 0.0, 4.414918], [6.071198, 1.5035, 4.414918]]}, "structure_after_relaxing_A": {"symbols": ["O", "O", "O", "O", "O", "O", "O", "O", "O", "O", "O", "O", "Al", "Al", "Al", "Ga", "Ga", "Ga", "Ga", "Ga"], "cell": [[12.142, 0.0, 0.0], [0.0, 3.007, 0.0], [-1.412011, 0.0, 5.548099]], "positions": [[1.831925, 0.0, 0.666479], [7.848498, 1.5035, 0.6295], [5.698442, 0.0, 1.426345], [11.814676, 1.5035, 1.457883], [9.376279, 0.0, 2.38338], [3.325556, 1.5035, 2.425727], [1.358662, 0.0, 3.124], [7.354118, 1.5035, 3.086882], [4.99525, 0.0, 4.095665], [-0.993959, 1.5035, 4.121655], [8.884372, 0.0, 4.957716], [2.838871, 1.5035, 4.893411], [7.539575, 0.0, 1.734055], [1.515917, 1.5035, 1.772174], [3.167516, 0.0, 3.784011], [9.234691, 1.5035, 3.797207], [10.79502, 0.0, 1.169947], [4.683179, 1.5035, 1.129076], [0.017679, 0.0, 4.430088], [6.013619, 1.5035, 4.395783]]}}, {"material": "β-Al₀.₂₅In₀.₂₅Ga₁.₅O₃", "is_an_ordered_model_of_an_alloy": true, "strains_along_the_cell_vectors_in_the_plane_percent": [-1.92, -2.05], "principal_strains_in_the_plane_percent": [-2.05, -1.92], "strain_along_the_growth_percent": 1.51, "mean_bonds_A": {"In–O": 2.127, "Al–O": 1.936, "Ga–O": 1.992, "Ga–O in tetrahedra": 1.839}, "electronic_permittivity_r2scan": 3.69, "share_of_exact_exchange": 0.271, "orbitals_of_the_edges_r2scan": {"valence": {"O 2p": 0.98, "Ga 4p": 0.007, "Ga 3d": 0.005}, "conduction": {"O 2s": 0.307, "O 2p": 0.038, "In 5s": 0.126, "Al 3s": 0.036, "Ga 4s": 0.472, "Ga 4p": 0.018}}, "gap_eV": {"r²SCAN": 3.06, "HSE06": 4.177, "dielectric-dependent hybrid": 5.111, "that hybrid with spin–orbit coupling": 5.112}, "structure_before_relaxing_A": {"symbols": ["O", "O", "O", "O", "O", "O", "O", "O", "O", "O", "O", "O", "In", "Al", "Ga", "Ga", "Ga", "Ga", "Ga", "Ga"], "cell": [[12.142, 0.0, 0.0], [0.0, 3.007, 0.0], [-1.364722, 0.0, 5.748975]], "positions": [[1.853311, 0.0, 0.632387], [7.924311, 1.5035, 0.632387], [5.671698, 0.0, 1.477487], [11.742698, 1.5035, 1.477487], [9.44505, 0.0, 2.512302], [3.37405, 1.5035, 2.512302], [1.332227, 0.0, 3.236673], [7.403227, 1.5035, 3.236673], [5.105579, 0.0, 4.271488], [-0.965421, 1.5035, 4.271488], [8.923967, 0.0, 5.116588], [2.852967, 1.5035, 5.116588], [7.585197, 0.0, 1.805178], [1.514197, 1.5035, 1.805178], [3.19208, 0.0, 3.943797], [9.26308, 1.5035, 3.943797], [10.769452, 0.0, 1.17854], [4.698452, 1.5035, 1.17854], [0.007826, 0.0, 4.570435], [6.078826, 1.5035, 4.570435]]}, "structure_after_relaxing_A": {"symbols": ["O", "O", "O", "O", "O", "O", "O", "O", "O", "O", "O", "O", "In", "Al", "Ga", "Ga", "Ga", "Ga", "Ga", "Ga"], "cell": [[12.142, 0.0, 0.0], [0.0, 3.007, 0.0], [-1.345089, 0.0, 5.766071]], "positions": [[1.876746, 0.0, 0.71334], [8.016455, 1.5035, 0.487207], [5.488608, -0.0, 1.351327], [11.841263, 1.5035, 1.497531], [9.594779, 0.0, 2.619541], [3.288438, 1.5035, 2.482579], [1.303861, -0.0, 3.18157], [7.453849, 1.5035, 3.375146], [5.052658, -0.0, 4.221537], [-0.851852, 1.5035, 4.371548], [9.051728, 0.0, 5.204969], [2.740847, 1.5035, 5.038729], [7.54955, -0.0, 1.837102], [1.488881, 1.5035, 1.846456], [3.16123, -0.0, 3.86744], [9.399532, 1.5035, 4.044149], [10.838432, 0.0, 1.225977], [4.487131, 1.5035, 1.06201], [0.141082, 0.0, 4.668043], [6.04589, 1.5035, 4.564507]]}}], "superlattice": {"thicknesses_A": {"β-Al₀.₂₅In₀.₂₅Ga₁.₅O₃": 14.4, "β-Al₀.₇₅Ga₁.₂₅O₃": 13.9}, "atoms_held": [1, 4, 7, 10, 13, 16, 19, 21, 23, 25, 26, 28, 31, 34, 37, 39, 41, 44, 46, 48, 51, 53, 54, 56, 58, 60, 63, 66, 69, 72, 75, 78, 80, 82, 85, 88, 91, 93, 95, 98], "structure_before_relaxing_A": {"symbols": ["O", "O", "O", "O", "O", "O", "O", "O", "O", "O", "O", "O", "O", "O", "O", "O", "O", "O", "O", "O", "O", "O", "O", "O", "O", "O", "O", "O", "O", "O", "In", "In", "In", "Al", "Al", "Al", "Ga", "Ga", "Ga", "Ga", "Ga", "Ga", "Ga", "Ga", "Ga", "Ga", "Ga", "Ga", "Ga", "Ga", "O", "O", "O", "O", "O", "O", "O", "O", "O", "O", "O", "O", "O", "O", "O", "O", "O", "O", "O", "O", "O", "O", "O", "O", "O", "O", "O", "O", "O", "O", "Al", "Al", "Al", "Al", "Al", "Al", "Al", "Ga", "Ga", "Ga", "Ga", "Ga", "Ga", "Ga", "Ga", "Ga", "Ga", "Ga", "Ga", "Ga"], "cell": [[12.142, 0.0, 0.0], [0.0, 3.007, 0.0], [5.24925, 0.0, 28.285425]], "positions": [[1.876746, 0.0, 0.71334], [12.673657, 0.0, 6.479411], [11.328568, 0.0, 12.245482], [8.016455, 1.5035, 0.487207], [6.671366, 1.5035, 6.253278], [5.326277, 1.5035, 12.019349], [5.488608, 0.0, 1.351327], [4.143519, 0.0, 7.117398], [2.79843, 0.0, 12.883469], [11.841263, 1.5035, 1.497531], [10.496174, 1.5035, 7.263602], [9.151085, 1.5035, 13.029673], [9.594779, 0.0, 2.619541], [8.24969, 0.0, 8.385612], [6.904601, 0.0, 14.151683], [3.288438, 1.5035, 2.482579], [1.943349, 1.5035, 8.24865], [12.74026, 1.5035, 14.014721], [1.303861, 0.0, 3.18157], [12.100772, 0.0, 8.947641], [7.453849, 1.5035, 3.375146], [6.10876, 1.5035, 9.141217], [5.052658, 0.0, 4.221537], [3.707569, 0.0, 9.987608], [11.290148, 1.5035, 4.371548], [9.945059, 1.5035, 10.137619], [9.051728, 0.0, 5.204969], [7.706639, 0.0, 10.97104], [2.740847, 1.5035, 5.038729], [13.537758, 1.5035, 10.8048], [7.54955, 0.0, 1.837102], [6.204461, 0.0, 7.603173], [4.859372, 0.0, 13.369244], [1.488881, 1.5035, 1.846456], [12.285792, 1.5035, 7.612527], [10.940703, 1.5035, 13.378598], [3.16123, 0.0, 3.86744], [1.816141, 0.0, 9.633511], [9.399532, 1.5035, 4.044149], [8.054443, 1.5035, 9.81022], [10.838432, 0.0, 1.225977], [9.493343, 0.0, 6.992048], [8.148254, 0.0, 12.758119], [4.487131, 1.5035, 1.06201], [3.142042, 1.5035, 6.828081], [13.938953, 1.5035, 12.594152], [12.283082, 0.0, 4.668043], [10.937993, 0.0, 10.434114], [6.04589, 1.5035, 4.564507], [4.700801, 1.5035, 10.330578], [9.905197, 0.0, 17.855706], [8.493186, 0.0, 23.403805], [3.77977, 1.5035, 17.818727], [14.509759, 1.5035, 23.366826], [13.771714, 0.0, 18.615572], [12.359703, 0.0, 24.163671], [7.745948, 1.5035, 18.64711], [6.333937, 1.5035, 24.195209], [5.307551, 0.0, 19.572607], [16.03754, 0.0, 25.120706], [11.398828, 1.5035, 19.614954], [9.986817, 1.5035, 25.163053], [10.843945, 0.0, 14.765128], [9.431934, 0.0, 20.313227], [8.019923, 0.0, 25.861326], [4.697401, 1.5035, 14.72801], [15.42739, 1.5035, 20.276109], [14.015379, 1.5035, 25.824208], [14.480533, 0.0, 15.736793], [13.068522, 0.0, 21.284892], [11.656511, 0.0, 26.832991], [8.491324, 1.5035, 15.762783], [7.079313, 1.5035, 21.310882], [5.667302, 1.5035, 26.858981], [6.227655, 0.0, 16.598844], [4.815644, 0.0, 22.146943], [15.545633, 0.0, 27.695042], [12.324154, 1.5035, 16.534539], [10.912143, 1.5035, 22.082638], [9.500132, 1.5035, 27.630737], [15.612847, 0.0, 18.923282], [14.200836, 0.0, 24.471381], [9.589189, 1.5035, 18.961401], [8.177178, 1.5035, 24.5095], [12.652799, 0.0, 15.425139], [11.240788, 0.0, 20.973238], [9.828777, 0.0, 26.521337], [6.577974, 1.5035, 15.438335], [5.165963, 1.5035, 20.986434], [15.895952, 1.5035, 26.534533], [6.726292, 0.0, 18.359174], [5.314281, 0.0, 23.907273], [12.756451, 1.5035, 18.318303], [11.34444, 1.5035, 23.866402], [9.502962, 0.0, 16.071216], [8.090951, 0.0, 21.619315], [6.67894, 0.0, 27.167414], [3.356902, 1.5035, 16.036911], [14.086891, 1.5035, 21.58501], [12.67488, 1.5035, 27.133109]]}, "structure_after_relaxing_A": {"symbols": ["O", "O", "O", "O", "O", "O", "O", "O", "O", "O", "O", "O", "O", "O", "O", "O", "O", "O", "O", "O", "O", "O", "O", "O", "O", "O", "O", "O", "O", "O", "In", "In", "In", "Al", "Al", "Al", "Ga", "Ga", "Ga", "Ga", "Ga", "Ga", "Ga", "Ga", "Ga", "Ga", "Ga", "Ga", "Ga", "Ga", "O", "O", "O", "O", "O", "O", "O", "O", "O", "O", "O", "O", "O", "O", "O", "O", "O", "O", "O", "O", "O", "O", "O", "O", "O", "O", "O", "O", "O", "O", "Al", "Al", "Al", "Al", "Al", "Al", "Al", "Ga", "Ga", "Ga", "Ga", "Ga", "Ga", "Ga", "Ga", "Ga", "Ga", "Ga", "Ga", "Ga"], "cell": [[12.142, 0.0, 0.0], [0.0, 3.007, 0.0], [5.24925, 0.0, 28.285425]], "positions": [[1.864301, -0.0, 0.724811], [12.673657, 0.0, 6.479411], [11.35133, 0.0, 12.244003], [8.037267, 1.5035, 0.470019], [6.671366, 1.5035, 6.253278], [5.316098, 1.5035, 12.001622], [5.496259, -0.0, 1.428187], [4.143519, 0.0, 7.117398], [2.761555, 0.0, 12.844507], [11.838971, 1.5035, 1.49276], [10.496174, 1.5035, 7.263602], [9.174265, 1.5035, 13.031483], [9.597634, -0.0, 2.626228], [8.24969, 0.0, 8.385612], [6.86749, 0.0, 14.076744], [3.283785, 1.5035, 2.489047], [1.943349, 1.5035, 8.24865], [12.74534, 1.5035, 14.050764], [1.301039, -0.0, 3.185123], [12.100772, 0.0, 8.947641], [7.456785, 1.5035, 3.37336], [6.10876, 1.5035, 9.141217], [5.046814, -0.0, 4.246202], [3.707569, 0.0, 9.987608], [11.288938, 1.5035, 4.372947], [9.945059, 1.5035, 10.137619], [9.051728, 0.0, 5.204969], [7.71161, 0.0, 10.96531], [2.740847, 1.5035, 5.038729], [13.518244, 1.5035, 10.796002], [7.564357, 0.0, 1.820563], [6.204461, 0.0, 7.603173], [4.806256, 0.0, 13.32875], [1.485686, 1.5035, 1.859214], [12.285792, 1.5035, 7.612527], [10.970799, 1.5035, 13.376562], [3.163874, -0.0, 3.870826], [1.816141, 0.0, 9.633511], [9.393305, 1.5035, 4.045396], [8.054443, 1.5035, 9.81022], [10.833253, -0.0, 1.23411], [9.493343, 0.0, 6.992048], [8.161785, 0.0, 12.739608], [4.514677, 1.5035, 1.093847], [3.142042, 1.5035, 6.828081], [13.899587, 1.5035, 12.590013], [12.283082, 0.0, 4.668043], [10.943026, 0.0, 10.428433], [6.04589, 1.5035, 4.564507], [4.696315, 1.5035, 10.315869], [9.924037, -0.0, 17.864954], [8.493186, 0.0, 23.403805], [3.764572, 1.5035, 17.827347], [14.509759, 1.5035, 23.366826], [13.771714, 0.0, 18.615572], [12.362872, -0.0, 24.177054], [7.745948, 1.5035, 18.64711], [6.3291, 1.5035, 24.182969], [5.307551, 0.0, 19.572607], [16.050901, -0.0, 25.138392], [11.398828, 1.5035, 19.614954], [9.97959, 1.5035, 25.151629], [10.820049, 0.0, 14.727101], [9.431934, 0.0, 20.313227], [8.000751, 0.0, 25.846254], [4.701615, 1.5035, 14.867833], [15.42739, 1.5035, 20.276109], [14.034586, 1.5035, 25.810549], [14.455139, 0.0, 15.683246], [13.068522, 0.0, 21.284892], [11.617534, -0.0, 26.836193], [8.542609, 1.5035, 15.786817], [7.079313, 1.5035, 21.310882], [5.70311, 1.5035, 26.882648], [6.273517, -0.0, 16.612315], [4.815644, 0.0, 22.146943], [15.613975, -0.0, 27.737321], [12.315991, 1.5035, 16.51993], [10.912143, 1.5035, 22.082638], [9.42895, 1.5035, 27.587484], [15.612847, 0.0, 18.923282], [14.221744, -0.0, 24.475356], [9.589189, 1.5035, 18.961401], [8.160652, 1.5035, 24.507456], [12.620609, 0.0, 15.388627], [11.240788, 0.0, 20.973238], [9.796448, 0.0, 26.493143], [6.650401, 1.5035, 15.470002], [5.165963, 1.5035, 20.986434], [15.922775, 1.5035, 26.57657], [6.73317, -0.0, 18.373564], [5.314281, 0.0, 23.907273], [12.747031, 1.5035, 18.313013], [11.34444, 1.5035, 23.866402], [9.533481, -0.0, 16.079091], [8.090951, 0.0, 21.619315], [6.703975, -0.0, 27.215265], [3.293887, 1.5035, 16.073342], [14.086891, 1.5035, 21.58501], [12.655953, 1.5035, 27.055756]]}}, "run_times": ["r²SCAN relaxation of a strained layer in the DFT code (20 atoms): 29 s on 16 vCPUs (AMD EPYC).", "r²SCAN bands and permittivity of a strained layer in the DFT code (20 atoms): 65 s on 16 vCPUs (AMD EPYC).", "r²SCAN, HSE06, dielectric-dependent hybrid and spin–orbit levels of a strained layer in the DFT code (20 atoms): 119 s on 16 vCPUs (Intel Xeon).", "r²SCAN relaxation of a strained layer in the DFT code (20 atoms): 41 s on 16 vCPUs (AMD EPYC).", "r²SCAN bands and permittivity of a strained layer in the DFT code (20 atoms): 579 s on 16 vCPUs (Intel Xeon).", "r²SCAN, HSE06, dielectric-dependent hybrid and spin–orbit levels of a strained layer in the DFT code (20 atoms): 75 s on 16 vCPUs (AMD EPYC).", "r²SCAN relaxation of the superlattice (100 atoms): 65 s on 16 vCPUs (AMD EPYC)."]}